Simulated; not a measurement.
{"formula": "SrCuF6", "space_group": "R-3m", "property": "Bader charges", "method": {"name": "r²SCAN, with Bader's analysis of the density", "program": "our DFT code", "known_error": "In our tests on over 100 crystals, our DFT code's and VASP's mean charges of an element differed by 0.01 e in the median, and by about 0.3 e at most, in perchlorates, where our DFT code's match a calculation with all the electrons."}, "notes": ["A Bader charge is not an oxidation state: in a salt it's usually smaller, and in an alloy it also counts how the atoms share the space.", "Our own script averages the atoms' charges, and gives any maximum of the density on a bond between two like atoms of a non-metal or metalloid to those atoms.", "Electrons between the atoms, as in an electride, count as an atom's unless the density has a maximum there.", "The remaining notes are on the crystal's structure and ground state.", "Without a U, r²SCAN can turn an insulating oxide or halide with moments into a metal.", "r²SCAN can give a metal moments that are too large, or that the real one lacks, and can choose the wrong order."], "caution": "The crystal's structure or ground state is in some doubt; see the notes after the results.", "structure": {"cell": {"a": 7.161, "c": 6.619}, "sites": [["Sr", "3a", 0, 0, 0], ["Cu", "3b", 0, 0, 0.5], ["F", "18h", 0.1162, 0.8838, 0.6681]], "relaxed_in": "r²SCAN", "starting_structure": "a calculated one from the Alexandria database"}, "values": {"mean_charges_e": {"Sr": 1.78, "Cu": 1.82, "F": -0.6}, "mean_basin_volumes_Å3": {"Sr": 15.9, "Cu": 6.3, "F": 12.6}}, "ground_state": {"method": "r²SCAN", "program": "our DFT code", "energy_above_hull_meV_per_atom": 0, "magnetic_order": "ferromagnetic", "kind_of_order_is_decided_in_this_method": false}, "notes_on_the_results": {"notes": ["The remaining notes are on the crystal's structure and ground state.", "The magnetic order is undecided, since the lowest states are too close to rank with confidence.", "The Cu ions lie on a symmetry axis and, by a rough count from the net moment, may have their d level partly filled. Uniform strains that split it led to no clearly lower state, but no run started from a Jahn–Teller distortion that alternates from ion to ion. So r²SCAN could have missed a gap that needs such a distortion, or an order of the orbitals or charges."]}, "run_times": {"this_property": ["Our DFT code, r²SCAN single point with Bader charges (8 atoms, 1,024 k-points, spin-polarised): 16 s on 16 vCPUs (AMD EPYC)."]}}